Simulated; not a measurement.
{"formula": "KHg2", "space_group": "Imma", "property": "relaxed structure and formation energy", "method": {"name": "r²SCAN", "program": "our DFT code", "known_error": "On alloys and other crystals with few anions or none in our tests, it missed measured formation enthalpies by 0.05 eV per atom and volumes by 1.5% on average. Its competing phases and elements may have used one too. Put on one zero, their energies agreed within 0.13 meV per atom in nine of ten, but about one magnetic run in fifty ended in another state."}, "notes": ["A learned potential took the relaxation's first steps, and DFT finished it. No distortion of lower symmetry was looked for, except any that an order of spins or orbitals brings, so the crystal may be unstable against one.", "The values with spin–orbit coupling rest on a further run, with no atom moved. All the others leave it out. In our tests on six compounds, our DFT code and VASP differed by 0.01 eV per atom on average in the coupling's effect on the formation energy.", "The hull is built from a list of measured and predicted phases of these elements, in the same method. Most of those were relaxed by a learned potential and then loosely by DFT, which in a few left the potential's cell as it was.", "The states at the Fermi level are averaged over about 0.1 eV.", "The formation energy is relative to bcc K and solid Hg."], "structure": {"cell": {"a": 5.268, "b": 8.032, "c": 9.007}, "sites": [["K", "4e", 0, 0.25, 0.0482], ["Hg", "8h", 0, 0.0552, 0.6638]], "relaxed_in": "r²SCAN", "before_relaxation": {"source": "a measured one from the Crystallography Open Database", "space_group": "Imma", "cell": {"a": 5.16, "b": 8.1, "c": 8.77}, "sites": [["K", "4e", 0, 0.25, 0.047], ["Hg", "8h", 0, 0.06, 0.663]]}}, "values": {"formation_energy_eV_per_atom": -0.3, "energy_above_hull_meV_per_atom": 0, "cohesive_energy_eV_per_atom": 0.89, "band_gap_eV": 0.0, "states_at_fermi_level_per_eV_per_atom": 0.54, "unenhanced_sommerfeld_coefficient_mJ_per_K2_per_mol_of_atoms": 1.27, "density_g_per_cm3": 7.67, "volume_Å3_per_atom": 31.76, "magnetic_order": "none", "formation_energy_with_spin_orbit_eV_per_atom": -0.312, "band_gap_with_spin_orbit_eV": 0.0, "states_at_fermi_level_with_spin_orbit_per_eV_per_atom": 0.57, "dimensions_of_bonding": 3, "is_polar": false, "nearest_neighbours_Å": {"Hg–Hg": 3.06, "K–Hg": 3.57}, "neighbours": {"K": "12 Hg at 3.57 to 3.80 Å and 2 K at 4.11 Å", "Hg": "4 Hg (2 at 3.06, 1 at 3.08 and 1 at 3.13 Å) and 6 K at 3.57 to 3.80 Å"}, "lowest_mixture_of_other_formulas": [{"formula": "K4Hg9", "space_group": "C2/m", "share_of_atoms": 0.619, "formation_energy_eV_per_atom": -0.281, "structure_is_from": "our own calculations"}, {"formula": "K3Hg5", "space_group": "Cmcm", "share_of_atoms": 0.381, "formation_energy_eV_per_atom": -0.293, "structure_is_by_analogy": true}], "energy_above_that_mixture_meV_per_atom": -14}, "measured": ["Measured at an unlisted temperature: a = 5.160 Å, b = 8.100 Å and c = 8.770 Å (Duwell and Baenziger, Acta Crystallographica 8, 705, 1955; COD 2310180). The relaxed volume is 4.0% larger. In the measured cell, the relaxed fractional coordinates put every atom within 0.04 Å of its measured place.", "The measured melting point is 551 K (quoted by Wikipedia).", "Measured: band gap 0 eV (a metal, no gap).", "Measured: density 7.95 g/cm³ (α, KHg2 type, orthorhombic).", "Measured: formation enthalpy -20 kcal/mol (298 K).", "Measured: formation enthalpy -18.5 kcal/mol, or -0.267 eV/atom (orthorhombic, 298 K).", "Measured: formation enthalpy -0.289 eV/atom (298 K).", "Measured: volume 30.55 Å³/atom (diffraction)."], "notes_on_the_results": {"notes": ["Another structure of this formula, one built by analogy with a form of NaHg₂, in space group P6/mmm, lies 16 meV per atom above the crystal.", "The relaxed crystal is itself among the listed phases, one from the Materials Project, and the Materials Project or the COD lists a sample in its space group.", "No lower state came from starting with parallel spins."]}, "run_times": {"relaxation_and_ground_state": ["Our DFT code, r²SCAN single point, 5 runs (6 atoms): from 10 s (45 k-points, spin-polarised) to 16 s (500 k-points) on 4 vCPUs (AMD EPYC), summing to 60 s.", "Our DFT code, r²SCAN relaxation (6 atoms, 192 k-points, 4 steps): 17 s on 4 vCPUs (AMD EPYC).", "Our DFT code, r²SCAN single point with band energies (6 atoms, 256 k-points, bands at 228 k-points): 18 s on 16 vCPUs (AMD EPYC).", "Our DFT code, r²SCAN single point with density of states (6 atoms, 144 k-points, 1,152-point k-mesh for the density of states): 19 s on 4 vCPUs (AMD EPYC).", "Our DFT code, r²SCAN+SOC single point with density of states (6 atoms, 144 k-points, 1,152-point k-mesh for the density of states): 36 s on 16 vCPUs (AMD EPYC).", "Together these used 21 vCPU-minutes."]}}